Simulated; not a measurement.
{"formula": "ZrFeCoSn", "space_group": "F-43m", "property": "Mössbauer parameters", "of": {"nucleus": "119Sn"}, "method": {"name": "r²SCAN", "program": "dft", "known_error": "In our tests its isomer shifts missed 27 measured ones by 0.12 mm/s on average, and its splittings were typically a quarter off, and too large for tin(II)."}, "notes": ["The parameters are for atoms at rest. Velocities are for the γ ray of 23.87 keV. The splitting has the sign of eQVzz, for the excited level's tabulated quadrupole moment Q of −132 mb (Stone, IAEA, INDC(NDS)-0833, 2021).", "The hyperfine field rests on the calculated magnetic order, leaves out its orbital and dipolar parts, and isn't given as a value. At Sb in Pd₂MnSb it was 15% too large (Phys. Rev. C 13, OSTI 7362589).", "The isomer shift is against CaSnO₃ or SnO₂, from the density at the nucleus by a straight line that is fitted to the measured shifts of 27 sites. How well it ranks similar crystals hasn't been tested.", "Spin–orbit coupling is left out, which can move the gradients at and beside Sn. In our tests it moved some heavy elements' by next to nothing, and Bi's in Bi₂Se₃ by over half.", "The gradients are those of the magnetic state, whose order, uneven filling of the orbitals or slight distortion can give a site a gradient or an asymmetry that the structure's symmetry forbids.", "The remaining notes are on the crystal's structure and ground state.", "r²SCAN puts the magnetic metals Cr, Fe and Co too low in energy beside many of their compounds, so one that has been made can seem unstable, most of all where that element is among its competing phases.", "r²SCAN can give a metal moments that are too large, or that the real one lacks, and can choose the wrong order."], "caution": "The crystal's structure or ground state is in some doubt; see the notes after the results.", "structure": {"cell": {"a": 6.298}, "sites": [["Zr", "4a", 0, 0, 0], ["Fe", "4c", 0.25, 0.25, 0.25], ["Co", "4d", 0.75, 0.75, 0.75], ["Sn", "4b", 0.5, 0.5, 0.5]], "relaxed_in": "r²SCAN", "starting_structure": "a calculated one from the Open Quantum Materials Database"}, "values": {"sites": {"Sn": {"isomer_shift_mm_per_s": 1.23, "quadrupole_splitting_mm_per_s": 0.13, "Vzz_1e21_V_per_m2": -1.56, "asymmetry": 0, "Vzz_axis": "along ⟨100⟩", "contact_hyperfine_field_T": null}}}, "ground_state": {"method": "r²SCAN", "program": "dft", "energy_above_hull_meV_per_atom": 169, "magnetic_order": "antiferromagnetic"}, "notes_on_the_results": {"notes": ["At Sn the calculation gives a contact hyperfine field of zero.", "By Löwdin's projections, Sn's valence shell holds 1.31 s and 3.26 p electrons, of which the p orbital along the axis of Vzz holds 1.09 electrons, and the two across it 1.09 each on average. These counts move charge from anions to cations, so they compare only between sites with like neighbours, and to about 0.03 electron. In our tests an imbalance of under 0.2 electron followed the gradient poorly. In a few test crystals an s electron was worth about +3.6 mm/s of shift, and a p electron −0.4.", "The structure's symmetry would allow no gradient at Sn, but the magnetic order, or a distortion too slight to be shown, breaks that symmetry.", "The remaining notes are on the crystal's structure and ground state.", "In its magnetic order, a distortion strains the crystal by up to 2.0%, which is averaged out in the structure that is given."]}, "run_times": {"this_property": ["r²SCAN single point with electric field gradients, 2 runs (8 atoms, spin-polarised): 44 s (1,372 k-points) and 82 s (3,042 k-points) on 16 vCPUs (AMD EPYC).", "r²SCAN single point (8 atoms, 720 k-points, spin-polarised): 92 s on 4 vCPUs (Intel Xeon).", "Together these used 40 vCPU-minutes."]}}